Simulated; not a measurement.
{"formula": "BN", "space_group": "F-43m", "property": "point defect", "of": {"defect": "Ge on B's site"}, "method": {"name": "HSE06 supercell at one k-point, with the atoms relaxed from where r²SCAN left them after a search in PBEsol, and corrected for its size, with r²SCAN's changes of energy in a larger supercell of 280 atoms", "program": "VASP 6.6.1, with our DFT code for the band gap and the permittivities, and pydefect 0.10.1 for the correction", "known_error": "Twenty donors' levels were 0.13 eV from measured ones on average, but the eight deeper than 0.1 eV were 0.3 off and the worst 1.2; those tests had no larger supercell and no relaxation in the hybrid."}, "notes": ["Charges from +1 to −1 were calculated, in a supercell of 128 atoms whose images lie 10.2 Å apart. There, at one mean-value k-point, away from Γ, VASP relaxed eight defect structures with PBEsol, and then, with r²SCAN, the best at each charge that the defect held. A relaxation stops, often at its first step in the second functional, once it is predicted to gain under 4 meV more in the first or 8 meV in the second, and that gain is counted. One that runs out of steps may have up to 50 meV left. The size correction (after Kumagai and Oba) uses a static permittivity of 6.9.", "A DX centre isn't ruled out, since the search has missed that deep state of charge −1 in other such donors. Only the nearest neighbours are listed, so longer bonds may be left out.", "The remaining notes are on the crystal's structure and ground state.", "The measured crystal that matches it was made under high pressure, and may be only metastable at normal pressure.", "A real form can lie above another if it is made at high pressure or temperature. DFT can also misrank two forms, as r²SCAN puts rutile above anatase, and hcp Co above bcc.", "The gap in r²SCAN is typically 20 to 30% too narrow, by our tests."], "caution": "Some of these results are doubtful; see the notes after them.", "values": {"host_band_gap_eV": 5.8, "stable_charges": [1, 0], "further_charges_may_be_stable": true, "transition_levels": [{"charges": "+1/0", "above_valence_band_eV": 5.69, "below_conduction_band_eV": 0.11, "kind": "shallow donor"}]}, "structure": {"cell": {"a": 3.61}, "sites": [["B", "4a", 0, 0, 0], ["N", "4c", 0.25, 0.25, 0.25]], "relaxed_in": "r²SCAN", "starting_structure": "a measured one from the Crystallography Open Database"}, "ground_state": {"method": "r²SCAN", "program": "our DFT code", "energy_above_hull_meV_per_atom": 59, "magnetic_order": "none"}, "notes_on_the_results": {"notes": ["VASP then relaxed the perfect cell and three of the defect's structures in HSE06, on the same lattice. The perfect cell's atoms hardly moved. The valence-band top is the perfect cell's highest level, moved by r²SCAN's step from its k-point to the true top, and the gap of 5.8 eV is HSE06's by our DFT code.", "With r²SCAN, VASP also relaxed the states that are stable or nearly so in a larger supercell, of 280 atoms whose images lie 13.0 Å apart, and corrected them likewise. That changed their energies by −0.11 eV at +1 and −0.15 eV at 0. HSE06 wasn't run in that cell, and its energies at those charges are given the same changes.", "As the Fermi level rises through the gap, the defect's charge goes from +1 to 0. (+1/0) is shallow: no deeper state of its electron was found, and a hydrogen-like model with a calculated band mass of 0.38 free-electron masses binds it by roughly 0.11 eV. No negative state was found to be stable in the gap (but no starting structure put a second electron into the first one's distortion).", "Counting from the valence-band top, the study from r²SCAN's energies, in the same gap, has (+1/0) at 5.51 eV. That study's energy at a charge of 0 isn't plain r²SCAN's, whose self-interaction tends to spread a carrier. The trapped electron's energy is taken from its orbital, as calculated in the same structure without that carrier. Not all of that study's levels are settled.", "At a charge of +1, it has 4 N at 1.76 Å, where B had 4 N at 1.56 Å.", "The defect's own relaxation in HSE06 gained 0.00 eV at +1, 0.01 eV at 0 and 0.01 eV at −1.", "A shallow level's depth isn't the hybrid's own, since the model takes its mass and permittivity from the study in r²SCAN. HSE06 often makes so wide a gap too narrow, by a few tenths of an eV or, in the widest, by over 2 eV, so levels may lie further from one edge or both than is given, and one just inside the true gap may be missed.", "The remaining notes are on the crystal's structure and ground state.", "The crystal lies 59 meV per atom above another structure of this formula, a measured one (COD 9008997) in space group P6_3/mmc, whose strongest bonds, judged by their lengths, form layers."]}, "run_times": {"this_property": ["Our DFT code, r²SCAN single point (2 atoms, 9×9×9 k-mesh): 5 s on 4 vCPUs (AMD EPYC).", "Our DFT code, HSE06 single point with band energies (2 atoms, 432 k-points, bands at 1 k-point): 8 s on 16 vCPUs (AMD EPYC).", "Our DFT code, r²SCAN single point with band energies (2 atoms, 11×11×11 k-mesh, bands at 4 k-points): 2 s on 4 vCPUs (Intel Xeon 6975P-C).", "Our DFT code, r²SCAN DFPT Γ-point phonons, permittivity and Born charges with their ground state (2 atoms, 9×9×9 k-mesh, 9×9×9 k-mesh for the density and further k-points of its own for the field's response): 5 s on 4 vCPUs (Intel Xeon 6975P-C).", "pydefect, finite-size charge corrections, 15 runs: 2 to 5 s each on 4 vCPUs, summing to 37 s.", "Its runs, timed or not, include those on the perfect crystal, and the semilocal search for the defect's structures."]}}